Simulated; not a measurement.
{"formula": "VFeSb", "space_group": "P-3m1", "property": "magnetic ground state among collinear orders", "method": {"name": "r²SCAN", "program": "dft", "known_error": "On metals of V to Ni other than oxides and halides in our tests, it told rightly whether a magnet has a net moment or is an antiferromagnet in 82 of 96, made strong magnets' net moments 14% too large on average, and gave moments to 13 of 22 that have no magnetic order. Its competing phases and elements may have used any of our builds. Put on one zero, their energies agreed within 0.13 meV per atom in nine of ten, but about one magnetic run in fifty ended in another state."}, "notes": ["The moments are spins alone, and a site's is that within a sphere whose radius is about 0.4 of its atom's shortest bond.", "A label such as V1 counts that element's sites, in the structure's order.", "The values with spin–orbit coupling rest on a further run, with no atom moved and the spins started along c. All the others leave it out.", "Moments that are too large can reverse the polarisation's sign, as they do in iron.", "r²SCAN puts the magnetic metals Cr, Fe and Co too low in energy beside many of their compounds, so one that has been made can seem unstable, most of all where that element is among its competing phases.", "In our tests r²SCAN made most magnetic metals' net moments too large, a few by over half. A weak moment can be several times too large, and even a large one may not be real.", "r²SCAN's large moments on V made several metals' volumes over 5% too large in our tests."], "caution": "Some of these results are doubtful; see the notes after them.", "structure": {"cell": {"a": 4.242, "c": 6.221}, "sites": [["V", "1a", 0, 0, 0], ["V", "1b", 0, 0, 0.5], ["Fe", "2d", "1/3", "2/3", 0.1436], ["Sb", "2d", "1/3", "2/3", 0.7233]], "relaxed_in": "r²SCAN", "starting_structure": "a calculated one from the Open Quantum Materials Database"}, "values": {"magnetic_order": "ferrimagnetic", "kind_of_order_is_decided_in_this_method": true, "net_moment_μB_per_formula_unit": 0.95, "magnetisation_T": 0.23, "site_moments_μB": {"V1": 0.1, "V2": -2.45, "Fe": 2.29, "Sb": 0.04}, "spin_polarisation_at_fermi_level_percent": -57, "with_spin_orbit": {"sizes_of_spin_moments_μB": {"V": {"from": 0.11, "to": 2.45}, "Fe": 2.3}, "net_spin_moment_μB_per_formula_unit": 0.97}, "without_it_on_the_same_k_points": {"sizes_of_spin_moments_μB": {"V": {"from": 0.12, "to": 2.44}, "Fe": 2.3}, "net_spin_moment_μB_per_formula_unit": 0.98}, "list_of_orders": [{"order": "spins opposed in all of the V–V pairs at 2.68 Å, half of the Fe–V pairs at 2.87 Å, half of the Fe–Fe pairs at 3.70 Å and 2/3 at 4.40 Å (1.6 μB on V)", "energy_meV_per_magnetic_atom": -175}, {"order": "spins opposed in all of the V–V pairs at 2.68 Å, half of the Fe–V pairs at 2.87 Å, half of the Fe–Fe pairs at 3.70 Å and 1/3 at 4.40 Å (1.5 to 1.7 μB on V)", "energy_meV_per_magnetic_atom": -155}, {"order": "spins opposed in all of the V–V pairs at 2.68 Å, half of the Fe–V pairs at 2.87 Å, half of the Fe–Fe pairs at 3.70 Å and none at 4.40 Å (1.4 to 1.7 μB on V)", "energy_meV_per_magnetic_atom": -134}, {"order": "parallel spins (0.4 μB on V)", "energy_meV_per_magnetic_atom": 0}]}, "ground_state": {"method": "r²SCAN", "program": "dft", "energy_above_hull_meV_per_atom": 242}, "notes_on_the_results": {"notes": ["By their coarse meshes of k-points, the list's energies can be several meV off.", "The polarisation is averaged over about 0.1 eV, and is negative since it favours the minority spin.", "The crystal's relaxation moved far from the starting structure.", "The crystal's relaxation began in space group P6_3/mmc with 6 atoms in the primitive cell, and didn't keep that symmetry.", "Another structure of this formula, one from the Materials Project in space group F-43m, lies 176 meV per atom below the crystal.", "Spins are parallel out to 3.03 Å, and opposed in all of the Fe–V2 pairs at 3.30 Å and in none of the Fe–Fe pairs at 4.24 Å.", "This is the lowest state found from 23 collinear starts. The list's distances and energies, per magnetic atom, are from rougher runs with fewer k-points, on the structure relaxed from parallel spins. The order that ends lowest has all of Fe–V at 2.87 Å, none of Fe–Fe at 3.70 Å and none at 4.40 Å opposed. With the two compared states relaxed and with the full k-points, this state lies 270 meV per magnetic atom below parallel spins. The order that is lowest in the list ends 33 meV per magnetic atom above this one. The list leaves out further states. The atoms that count as magnetic here are half of the V and all of the Fe.", "This order's structure is far from that of the state with which it's compared, and no relaxation from it ended with parallel spins, so their difference needn't be a coupling of the spins."]}}